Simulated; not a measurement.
{"formula": "HgCdTe2", "space_group": "I-42d", "property": "a calculation that gave no result", "of": {"calculation": "the electrons' response", "settings": {"functional": "hse06"}}, "method": {"name": "the electrons' response in HSE06, for the crystal as relaxed in r²SCAN+rVV10", "program": "dft"}, "notes": ["The remaining notes are on the crystal's structure and ground state.", "The ground state's two gaps alone don't show whether spin–orbit coupling has inverted the bands.", "With spin–orbit coupling a gap in r²SCAN+rVV10 is usually too narrow, unless the bands are inverted, so it needn't be nearer the real one than the gap without."], "caution": "The crystal's structure or ground state is in some doubt; see the notes after the results.", "structure": {"cell": {"a": 6.517, "c": 13.057}, "sites": [["Hg", "4a", 0, 0, 0], ["Cd", "4b", 0, 0, 0.5], ["Te", "8d", 0.251, 0.25, 0.125]], "relaxed_in": "r²SCAN+rVV10", "starting_structure": "a calculated one from the Open Quantum Materials Database"}, "ground_state": {"method": "r²SCAN+rVV10", "program": "dft", "energy_above_hull_meV_per_atom": 5, "magnetic_order": "none"}, "notes_on_the_results": {"notes": ["The hybrid's run starts from a semilocal one with whole bands filled, and that did not reach self-consistency, as can happen where it has no gap.", "The remaining notes are on the crystal's structure and ground state.", "In r²SCAN+rVV10, a gap as narrow as this crystal's is often half the real one, or less."]}, "run_times": {"this_calculation": ["HSE06 single point (8 atoms, 32 k-points): 27 s on 16 vCPUs (AMD EPYC).", "HSE06 DFPT permittivity and Born charges with their ground state, with its SCF unconverged, 2 runs (8 atoms, 32 k-points): 20 to 35 s each on 32 vCPUs (AMD EPYC).", "Together these used 37 vCPU-minutes."]}}